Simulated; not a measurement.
{"title": "La dissolved in Nb", "series": ["Guests in Nb, on the host's site", "La in elemental metals, on the host's site"], "method": "Plane-wave PAW DFT in our DFT code, in a neutral periodic cell of the ideal crystal, of fixed size, at 0 K, with no zero-point energy or spin–orbit coupling. The learned potential PET-OMat-S 1.0 proposed starting structures, and gives none of the values. r²SCAN relaxed them with quicker settings: a 2×2×2 k-mesh, a smearing of 0.2 eV, coarser grids, larger cores for a host's late metals, and plane waves that fade out around 390 eV. r²SCAN's energies are single points at those structures, on a 5×5×5 mesh (interpolated from a coarser one) with that cutoff at 390 eV and a search for lower electronic and magnetic states, and are extrapolated from a smearing of 0.1 eV to none. PBEsol, RPBE and optB86b-vdW gave single points on the coarse mesh, with spin only where r²SCAN has moments and with those structures stretched to each one's own lattice, and take r²SCAN's correction for the mesh.", "definitions": "A solution energy is that of putting one guest atom in the crystal, and is positive where that costs energy. The guest comes from double hexagonal close-packed La. A removed host atom joins the host. A relaxation volume is by how much the defect would swell a free crystal, from the cell's pressure. The strain energy is roughly what that swelling would take off the solution energy, and hasn't been taken off. A route's highest saddle includes the making of any vacancy, and so is its activation energy in equilibrium, along its easiest direction. Routes and sites that aren't listed aren't compared, and may be lower.", "known_errors": "These solution energies haven't been checked against measurements. In metals, solutes' activation energies by vacancies were on average 6% off the measured ones, and their differences 74%. That misses our mark for the differences. In tests, a final mesh 1.6 times as dense moved 9 solution energies by 0.03 eV on average (0.9% of their size, and 0.06 eV at most). Cells of twice the size moved 15 solution energies by 0.05 eV on average (1.4% of their size, and 0.19 eV at most). VASP in our DFT code's place moved 9 solution energies by 0.01 eV on average (0.3% of their size, and 0.03 eV at most).", "host": {"name": "Nb", "structure": "body-centred cubic", "space_group": "Im-3m (229)", "r²SCAN lattice constants, Å": [3.304, 3.304, 3.304], "r²SCAN bulk modulus, GPa": 175, "supercell": "108 sites, at least 14.02 Å from their images"}, "sites": {"on the Nb site": {"solution energy, eV": {"r²SCAN": 1.81, "PBEsol": 1.65, "RPBE": 1.85, "optB86b-vdW": 1.7}, "agreement": "r²SCAN, PBEsol, RPBE and optB86b-vdW put it from 1.65 to 1.85 eV, a spread of 11% of r²SCAN's value.", "in r²SCAN": {"guest's nearest atoms' distances, Å": {"Nb": [2.95, 2.95, 2.95, 2.96, 2.96, 2.97, 2.97, 2.97, 3.34, 3.35, 3.36, 3.36, 3.36, 3.37]}, "guest's Bader charge, e": 0.17, "guest's Bader volume, Å³": 21.5, "guest's moment, μB": 0.0, "relaxation volume, Å³": 8.8, "those distances in the perfect crystal, Å": {"Nb": [2.86, 2.86, 2.86, 2.86, 2.86, 2.86, 2.86, 2.86, 3.3, 3.3, 3.3, 3.3, 3.3, 3.3]}, "guest's distance from the site, Å": 0.02, "largest move of a host atom, Å": 0.1, "strain energy of the fixed cell, eV": 0.02, "atoms around the guest (x y z from it, Å)": "Nb -1.70 -1.69 1.71; Nb -1.70 -1.70 -1.71; Nb 1.72 -1.69 1.71; Nb 1.71 -1.70 -1.71; Nb -1.70 1.72 -1.71; Nb -1.70 1.72 1.71; Nb 1.72 1.72 1.71; Nb 1.72 1.72 -1.71; Nb 0.01 -3.34 0.00; Nb -3.35 0.02 0.00; Nb 0.01 0.02 -3.35; Nb 0.01 0.02 3.36; Nb 3.36 0.01 0.00; Nb 0.01 3.37 0.00"}}}, "compared": {"each route's highest saddle over the guest on its lowest site, eV": {"by vacancies": {"r²SCAN": 2.9, "PBEsol": 3.04, "RPBE": 2.71, "optB86b-vdW": 2.95}}}, "run_times": ["r²SCAN relaxation of the perfect supercell, in our DFT code (108 atoms): 98 s on 16 vCPUs (AMD EPYC).", "r²SCAN single points at the full cutoff, on the fine mesh with a search for lower electronic states, and on the coarse mesh, in our DFT code (108 atoms): 810 s on 16 vCPUs (AMD EPYC).", "single points in PBEsol, RPBE, optB86b-vdW, in our DFT code (108 atoms): 197 s on 8 vCPUs (AMD EPYC).", "relaxations of a reference crystal or molecule in each functional, in our DFT code, 4 runs (1 to 4 atoms): 5 to 21 s each on 8 vCPUs (AMD EPYC).", "a search for single sites' forms with the learned potential PET-OMat-S 1.0, which only proposes structures (108 atoms): 50 s on 4 vCPUs (AMD EPYC).", "r²SCAN relaxations of one site, in our DFT code (108 atoms): 211 s on 8 vCPUs (AMD EPYC 9755).", "r²SCAN single points at the full cutoff, on the fine mesh with a search for lower electronic states, and on the coarse mesh, in our DFT code (108 atoms): 37 s on one H100.", "single points in PBEsol, RPBE, optB86b-vdW, in our DFT code (108 atoms): 16 s on one H100."]}